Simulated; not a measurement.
{"formula": "CuFeIrS4", "space_group": "Imma", "property": "plasma frequency and Fermi velocity", "method": {"name": "r²SCAN", "program": "The DFT code and BoltzTraP2 26.3.1", "known_error": "In our tests on 28 metals, its plasma frequencies missed the measured ones by 13% in the median and were mostly too high, most of all in the magnets Fe and FeSn, at 1.7 and 2.6 times the measured."}, "notes": ["BoltzTraP2 interpolated the bands from 216 irreducible k-points. The sums over the Fermi surface are at 300 K, without spin–orbit coupling. The plasma frequency is Drude's, unscreened. All electrons are taken to have one mean free path λ, which isn't calculated. Correlations that make electrons heavier are left out.", "These are the figures of the magnetic order that is given, and can change much with that order.", "The remaining notes are on the crystal's structure and ground state.", "Without a U, r²SCAN can turn an insulating sulfide or selenide with moments into a metal, as r²SCAN did GaV₄S₈ in our tests, though most such metals had no gap in HSE06 either.", "r²SCAN can give a metal moments that are too large, or that the real one lacks, and can choose the wrong order."], "caution": "Some of these results are doubtful; see the notes after them.", "values": {"plasma_frequency_eV": 1.0, "rms_fermi_velocity_1e5_m_per_s": 1.91, "resistivity_times_mean_free_path_1e-16_ohm_m2": 107, "lowest_plasma_frequency_eV": 0.4, "highest_plasma_frequency_eV": 1.48, "resistivity_times_mean_free_path_along_best_axis_1e-16_ohm_m2": 55.6, "resistivity_times_mean_free_path_along_worst_axis_1e-16_ohm_m2": 323}, "structure": {"cell": {"a": 6.739, "b": 7.034, "c": 9.733}, "sites": [["Cu", "4e", 0, 0.25, 0.6297], ["Fe", "4c", 0.25, 0.25, 0.25], ["Ir", "4a", 0, 0, 0], ["S", "8h", 0, 0.0207, 0.2422], ["S", "8i", 0.2331, 0.25, 0.0114]], "relaxed_in": "r²SCAN", "starting_structure": "a calculated one, made by putting other elements into a structure from the Materials Project or the Crystallography Open Database and relaxing it with the learned potential PET-OMat"}, "ground_state": {"method": "r²SCAN", "program": "dft", "energy_above_hull_meV_per_atom": 57, "magnetic_order": "antiferromagnetic"}, "notes_on_the_results": {"notes": ["The plasma frequency is 1.48 eV along a, 0.79 along b and 0.40 along c, with a root mean square of 1.00. On their own k-mesh, these sums have 0.17 states per eV and atom at the Fermi level.", "The resistivity times λ is 55.6 × 10⁻¹⁶ Ω m² along a, 146 along b and 323 along c, with a harmonic mean of 107.", "In this method it has few carriers, whose number rests on a slight overlap of the bands, so these figures are only rough."]}, "run_times": {"this_property": ["r²SCAN single point with band energies, 7 runs (28 atoms, 192 k-points, spin-polarised): from 79 s (bands at 42 k-points) to 2.6 min (bands at 160 k-points) on 16 vCPUs (AMD EPYC), summing to 14 min.", "BoltzTraP2, band interpolation and Boltzmann transport, 3 runs (28 atoms): from 4 s (22 bands, 42 irreducible k-points) to 5 s (24 bands, 216 irreducible k-points) on 4 vCPUs (AMD EPYC), summing to 13 s.", "Together these used 3.6 vCPU-hours."]}}